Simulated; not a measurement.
{"formula": "Ba3CaSi2", "space_group": "Ibam", "property": "lattice thermal conductivity", "of": {"temperature_K": 600}, "method": {"name": "the phonons' Boltzmann equation with three-phonon, four-phonon and isotope scattering, and wave-like tunnelling between branches, on forces from r²SCAN", "program": "The DFT code, phono3py 4.13 and FourPhonon 1.3, with our own scripts for the force constants", "known_error": "In our test of r²SCAN near 300 K on 7 crystals with such strongly damped phonons, it was typically a factor of 1.4 from the measured value, and mostly too low."}, "notes": ["Ba and Ca are ordered here on sites with like surroundings, over which a real sample may mix them at random. The conductivity is the ordered model's. Scattering by disorder is left out, so the disordered alloy's may be several times lower, above all where it mixes unlike masses.", "The conductivity is a mean over directions, for the perfect lattice as it is at 0 K, whether or not that survives to this temperature.", "The force constants were fitted to the forces in 118 randomly displaced supercells, without the long-range forces of Born charges, for which the crystal's gap in r²SCAN is too narrow.", "The strongest bonds set the cubic forces' share, which says little of a loosely held atom.", "The carriers' medians are weighted by the heat that each mode carries, and that of the free path needn't be the product of the other two. These medians follow whichever modes still carry the heat, so more scattering can raise them.", "Branches are counted from the lowest at each wavevector.", "The phonons' mesh has 810 wavevectors, and a listed mode's share of the heat is that of all its equivalent wavevectors together. The modes nearest Γ also stand for the longer waves that the mesh misses, so their shares, and those of the lowest frequencies, depend on the mesh. The four-phonon rates are sampled at random, so the lifetime and share of a mode that is scattered mostly that way can be far off.", "Tunnelling between branches is in the conductivity, and is left out of the shares of the heat and of the medians.", "An element's sites are numbered in the order in which the structure lists them.", "Wavevectors q are in the reciprocal axes of the conventional cell. After ≡ comes the shortest equivalent one."], "caution": "Some of these results are doubtful; see the notes after them.", "structure": {"cell": {"a": 7.693, "b": 16.066, "c": 7.276}, "sites": [["Ba", "4a", 0, 0, 0.25], ["Ba", "8j", 0.204, 0.313, 0], ["Ca", "4b", 0.5, 0, 0.25], ["Si", "8j", 0.2225, 0.6131, 0]], "relaxed_in": "r²SCAN", "starting_structure": "a calculated one from the Alexandria database"}, "values": {"conductivity_W_per_m_K": 0.58, "conductivity_by_axis_W_per_m_K": {"a": 0.45, "b": 0.55, "c": 0.74}, "isotopically_pure_conductivity_W_per_m_K": 0.58, "conductivity_in_100_nm_grains_W_per_m_K": 0.51, "conductivity_by_axis_within_one_100_nm_grain_W_per_m_K": {"a": 0.4, "b": 0.44, "c": 0.68}, "frequency_below_which_heat_is_carried_in_100_nm_grains_cm-1": {"50%": 44, "90%": 150}, "percent_of_heat_by_the_lowest_three_branches_in_100_nm_grains": 44, "lattice_thermal_diffusivity_mm2_per_s": 0.53, "isochoric_heat_capacity_MJ_per_m3_K": 1.1, "heat_carriers": {"median_free_path_nm": 3.3, "median_speed_km_per_s": 1.6, "median_lifetime_ps": 2.9, "percent_of_heat_capacity_that_carries_half_the_heat": 2.5}, "frequency_below_which_heat_is_carried_cm-1": {"50%": 35, "90%": 143}, "percent_of_heat_by_frequency_cm-1": {"0 to 20": 31, "20 to 40": 23, "40 to 60": 14, "60 to 80": 11, "80 to 100": 4, "100 to 120": 2, "120 to 140": 5, "140 to 160": 4, "160 to 180": 1, "180 to 200": 2, "over 200": 4}, "percent_of_heat_by_branch": {"1": 18, "2": 17, "3": 18, "4": 4, "5": 2, "6": 3, "7 to 36": 39}, "modes_that_carry_the_most_heat": [{"branch": 3, "at": "q = (0, 1/5, 0)", "equivalent_wavevectors": 2, "frequency_cm-1": 15, "speed_km_per_s": 3.5, "lifetime_ps": 59, "percent_of_heat": 5.9}, {"branch": 3, "at": "q = (1/9, 1/5, 0)", "equivalent_wavevectors": 4, "frequency_cm-1": 21, "speed_km_per_s": 3.2, "lifetime_ps": 12, "percent_of_heat": 2.1}, {"branch": 2, "at": "q = (0, 0, 1/9)", "equivalent_wavevectors": 2, "frequency_cm-1": 12, "speed_km_per_s": 2.2, "lifetime_ps": 39, "percent_of_heat": 2.1}, {"branch": 3, "at": "q = (1/9, 0, 0)", "equivalent_wavevectors": 2, "frequency_cm-1": 12, "speed_km_per_s": 2.4, "lifetime_ps": 33, "percent_of_heat": 1.9}, {"branch": 1, "at": "q = (1/9, 1/5, 1/9)", "equivalent_wavevectors": 8, "frequency_cm-1": 14, "speed_km_per_s": 1.7, "lifetime_ps": 21, "percent_of_heat": 1.8}, {"branch": 1, "at": "q = (1/9, 0, 0)", "equivalent_wavevectors": 2, "frequency_cm-1": 9, "speed_km_per_s": 2.0, "lifetime_ps": 39, "percent_of_heat": 1.5}, {"branch": 1, "at": "q = (0, 0, 1/9)", "equivalent_wavevectors": 2, "frequency_cm-1": 9, "speed_km_per_s": 1.9, "lifetime_ps": 41, "percent_of_heat": 1.5}, {"branch": 2, "at": "q = (0, 1/5, 1/9)", "equivalent_wavevectors": 4, "frequency_cm-1": 14, "speed_km_per_s": 2.1, "lifetime_ps": 20, "percent_of_heat": 1.5}], "heat_capacity_weighted_anharmonic_linewidth_percent_of_frequency": 6.1, "cubic_forces_at_classical_thermal_displacements_percent_of_harmonic": 28, "four_phonon_percent_of_heat_carrying_phonons_scattering": 24, "tunnelling_percent_of_conductivity": 25}, "ground_state": {"method": "r²SCAN", "program": "dft", "energy_above_hull_meV_per_atom": 44, "magnetic_order": "none"}, "notes_on_the_results": {"notes": ["The conductivity would be 32% higher without four-phonon scattering, and unchanged in the relaxation-time approximation.", "Our own correction for the longest sound waves, which phono3py's mesh samples poorly, gives 9% of the conductivity.", "The grains' walls are taken to scatter every phonon. The conductivity in grains includes 0.14 W/(m K) of tunnelling, which was calculated again with the walls' scattering added to the modes' widths. The values by axis within one grain include tunnelling.", "Tunnelling isn't calculated again for the mean values without four-phonon scattering and with one isotope of each element, but is held at 0.14 W/(m K).", "By the fitted force constants, the lowest optical mode at Γ is 34 cm⁻¹, moving the atoms mostly along c, with 83% of its kinetic energy on Ba (45% on Ba2 and 38% on Ba1) and 13% on Si; and the lowest mode of the waves that double the cell, at the zone-boundary point q = (0, 0, 1) ≡ (0, 1, 0), is 20 cm⁻¹, moving the atoms mostly along c, with 99% of its kinetic energy on Ba (98% on Ba2). Under 40 cm⁻¹ the fit can be off by tens of cm⁻¹, and can hide a weak instability. A mode can be low because its atoms are heavy, so these shares needn't show which atom is held most loosely.", "At 600 K its phonons are strongly damped. Heat then also shifts their frequencies, which is left out, and can change the value by a third or more.", "A separate calculation of its harmonic spectrum, by frozen waves, found no imaginary mode at its own wavevectors.", "The remaining notes are on the crystal's structure and ground state.", "In r²SCAN, a gap as narrow as this crystal's is often half the real one, or less."]}, "run_times": {"this_property": ["Drawing of randomly displaced supercells: 2 s on 4 vCPUs (AMD EPYC).", "r²SCAN single point, 122 runs: from 17 s (36 atoms, 24 k-points) to 51 s (60 atoms, 16 k-points) on 16 vCPUs, summing to 65 min.", "phono3py and FourPhonon, phonon Boltzmann transport with three-phonon scattering and randomly sampled four-phonon processes, after a fit of force constants to given forces (12 atoms, 810 three-phonon q-points): 4.7 min on 16 vCPUs (Intel Xeon).", "Together these used 19 vCPU-hours."]}}